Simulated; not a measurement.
{"formula": "Sr2FePdO6", "space_group": "R-3", "property": "orbital make-up of the electronic states", "method": {"name": "r²SCAN+U (U = 2.5 eV on Fe), with Löwdin's projections of the states", "program": "our DFT code", "known_error": "In our tests on eleven compounds of Cr to Ni, VASP's U, which acts on other orbitals than our DFT code's, gave the d states 1 to 9 points more of the valence edge, in one made the lowest empty state another band's, and moved the d states' centre up by up to 0.4 eV and the anion's p down by up to 0.6 in the five where those were compared, while another choice of orbitals often changes a share by 10 to 60% of itself."}, "notes": ["Our DFT code projects the states on free atoms' orbitals, made orthogonal by Löwdin's method, and our own script averages over energy, so counts and shares are approximate.", "A shell's centre is the mean energy of the middle 80% of its filled states, over all its element's atoms, and its marks are the means around their 10% and 90% points. Its count includes its share of the bonds, so a formally empty shell has one too.", "What a shell has below the lowest energy that is counted, as in the 2s bands of N, O and F, is left out, so its count can be short.", "Energies are from the Fermi level, and states are counted down to −12 eV. A shell may have gaps between its marks, so its centre is a mean and needn't be a level. Weight in a distant band can pull a mark far out, and the centre too.", "The U lowers the filled states of the shell that it acts on and raises the empty ones, so these figures depend on its size.", "Densities of states are of both spins, and are converged to about 5%, except beside narrow peaks and in dips. Those at the Fermi level are averaged over about 0.1 eV, so beside a steep edge they take in its tail.", "The rest of the states lies in shells that aren't named, such as most elements' outer s, or in no orbital, as between the atoms. Most metals' empty p shells aren't projected on, so their neighbours' counts and shares take in part of that weight.", "The empty d shell of Sr is projected on for the shares, and not for the counts.", "The d shell of Sr is wide enough to take in part of the neighbours' states, so its weight at the Fermi level can be too high.", "The remaining notes are on the crystal's structure and ground state.", "r²SCAN+U can choose the wrong magnetic order, or give one to a crystal that really has none."], "caution": "The crystal's structure or ground state is in some doubt; see the notes after the results.", "values": {"filled_shells": {"Fe 3d": {"electrons_per_atom": 5.6, "centre_eV": -5.53, "lower_mark_eV": -7.0, "upper_mark_eV": -1.6}, "Pd 4d": {"electrons_per_atom": 7.7, "centre_eV": -4.12, "lower_mark_eV": -6.2, "upper_mark_eV": -0.5}, "O 2p": {"electrons_per_atom": 5.1, "centre_eV": -2.27, "lower_mark_eV": -5.5, "upper_mark_eV": -0.5}}, "states_at_the_fermi_level_per_eV_per_atom": 0.45, "mean_states_per_eV_per_atom_in_ranges_from_the_fermi_level": {"−1.5 to 0 eV": 1.02, "−0.3 to 0 eV": 0.78, "0 to 0.3 eV": 0.33, "0 to 1.5 eV": 0.079}, "shares_at_the_fermi_level_percent": {"O 2p": 71, "Pd 4d": 21, "Fe 3d": 3, "Sr 4d": 3, "the rest": 2}, "states_at_the_fermi_level_per_eV_per_atom_of_its_element": {"Sr 4d": 0.057, "Fe 3d": 0.12, "Pd 4d": 0.97, "O 2p": 0.53}}, "structure": {"cell": {"a": 5.573, "c": 13.441}, "sites": [["Sr", "6c", 0, 0, 0.2501], ["Fe", "3a", 0, 0, 0], ["Pd", "3b", 0, 0, 0.5], ["O", "18f", 0.0013, 0.4569, 0.7493]], "relaxed_in": "r²SCAN+U (U = 2.5 eV on Fe)", "starting_structure": "a calculated one from the Alexandria database"}, "ground_state": {"method": "r²SCAN+U", "program": "our DFT code", "energy_above_hull_meV_per_atom": 37, "magnetic_order": "ferrimagnetic"}, "notes_on_the_results": {"notes": ["Within 1.5 eV of the Fermi level the density of states, per eV and atom and averaged over about 0.1 eV, is highest (1.17) at −0.70 eV. It stays above half of that from −2.48 to −0.08 eV, which reaches beyond those 1.5 eV. Unaveraged, it is under 0.002, as in a gap or a very light band, from about +0.33 to +1.18 eV.", "The remaining notes are on the crystal's structure and ground state.", "In its magnetic order, a distortion shifts atoms by up to 0.02 Å, which is averaged out in the structure that is given.", "The electrons with a U may settle in several states, and this is the lowest that a search found in this cell.", "The crystal comes out as a metal with its U, which suits insulators: a U favours moments, and an order of charges or orbitals that would open a gap can be missed."]}, "run_times": {"this_property": ["Our DFT code, r²SCAN+U single point with density of states, 2 runs (20 atoms, 8×8×8 k-mesh, 14×14×14 k-mesh for the density of states, spin-polarised): 7.2 to 17 min each on 16 vCPUs (AMD EPYC).", "Of these, the runs added for the analysis of the shells (methods run: r²SCAN+U) used 1.9 vCPU-hours.", "Of these, the runs added for the analysis of the Fermi level (methods run: r²SCAN+U) used 4.5 vCPU-hours.", "A calculation may also rest on runs that weren't added for it."]}}